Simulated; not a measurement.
{"formula": "Sr(OH)2", "space_group": "Pnma", "property": "point defect", "of": {"defect": "O vacancy", "site": ["O", "4c", 0.3737, 0.25, 0.8706]}, "method": {"name": "r²SCAN supercell at one k-point, searched from several starting structures in PBEsol, corrected for its size, and set against HSE06's band edges", "program": "VASP 6.6.1, with our DFT code for the band edges and the permittivity, and pydefect 0.10.1 for the correction", "known_error": "Seven anion vacancies' levels were 0.6 eV from measured ones on average; formation energies were 0.5 eV off for Schottky and Frenkel pairs, nearly all in halides, and a like calculation of neutral oxygen vacancies was 0.8 eV off."}, "notes": ["Charges from +2 to 0 were calculated, in a supercell of 80 atoms whose images lie 9.9 Å apart. There, at one mean-value k-point, away from Γ, VASP relaxed six defect structures with PBEsol, and then, with r²SCAN, the best at each charge that the defect held. A relaxation stops, often at its first step in the second functional, once it is predicted to gain under 4 meV more in the first or 8 meV in the second, and that gain is counted. One that runs out of steps may have up to 50 meV left. The size correction (after Kumagai and Oba) uses a static permittivity of 8.8 to 9.6 by axis.", "The remaining notes are on the crystal's structure and ground state.", "The gap in r²SCAN is typically 20 to 30% too narrow, by our tests."], "caution": "Some of these results are doubtful; see the notes after them.", "values": {"host_band_gap_eV": 5.92, "stable_charges": [2, 0], "further_charges_may_be_stable": true, "transition_levels": [{"charges": "+2/0", "above_valence_band_eV": 3.08, "below_conduction_band_eV": 2.84}], "formation_energy_with_fermi_level_at_valence_band_top_eV": {"+2": -4.62, "0": 1.54}, "formation_energy_with_fermi_level_in_mid_gap_eV": 1.3, "growth_for_these_energies": {"favours_the_defect": "most", "chemical_potentials_from_elements_at_0_K_eV": {"O": -2.5}, "in_equilibrium_with": ["H₂ gas at 1000 K and 1 bar", "solid SrO from the Materials Project"]}, "opposite_growth": {"chemical_potentials_from_elements_at_0_K_eV": {"O": -1.1}, "in_equilibrium_with": ["O₂ gas at 1000 K and 1 bar"], "adds_to_formation_energy_eV": 1.4}}, "structure": {"cell": {"a": 9.833, "b": 3.915, "c": 6.041}, "sites": [["Sr", "4c", 0.1602, 0.25, 0.102], ["O", "4c", 0.3737, 0.25, 0.8706], ["O", "4c", 0.3939, 0.25, 0.3473], ["H", "4c", 0.4093, 0.25, 0.1885], ["H", "4c", 0.4717, 0.25, 0.8718]], "relaxed_in": "r²SCAN", "starting_structure": "a calculated one from the Materials Project"}, "ground_state": {"method": "r²SCAN", "program": "our DFT code", "energy_above_hull_meV_per_atom": 0, "magnetic_order": "none"}, "notes_on_the_results": {"notes": ["Aligned by the mean electrostatic potential, HSE06's valence-band top lies 0.83 eV below r²SCAN's, and its conduction-band bottom 0.34 eV above r²SCAN's, whose gap is 4.75 eV with the supercell's settings. Unless it is said below, a deep level stays put while those edges move, so its depth changes by that edge's shift.", "The level (+2/0) takes more than one electron at once (negative U), and there the charge +1 lies 1.28 eV higher.", "At a charge of +2, one O atom nearby moves 1.4 Å, to lie between two empty sites, and then has 2 H at 0.98 to 1.05 Å. At a charge of 0, one H atom nearby moves 1.0 Å, into the empty site, and then has 1 H at 1.84 Å and 3 Sr at 2.53 to 2.58 Å.", "It didn't settle on every site, so a lower one may have been missed. No run was made at a negative charge, since the search stops where PBEsol shows no level of the defect's own for more electrons, so such a state isn't ruled out.", "With the Fermi level at the valence-band top, the formation energy is −0.26 eV at a charge of +1. By these runs that charge is never stable.", "H₂ and O₂ are taken as no richer than at 1000 K and 1 bar, and all else is at 0 K. With the Fermi level less than 2.31 eV above the valence-band top its energy is below zero, so it would form until it had pushed the Fermi level back.", "At a charge of 0 it has in effect become H on O's site beside a vacancy of H. No barrier to that change was calculated, so a plain vacancy may persist, with other levels. Only the nearest neighbours are listed, so longer bonds may be left out. HSE06 often makes so wide a gap too narrow, by a few tenths of an eV or, in the widest, by over 2 eV, so levels may lie further from one edge or both than is given, and one just inside the true gap may be missed. The edges' error also passes into the formation energies of charged states, and of those with a shallow or localised carrier.", "The remaining notes are on the crystal's structure and ground state.", "An estimate puts this formula's other structure higher. It rests on a stored DFT result in ABINIT's r²SCAN, shifted by a fit to the scale of our DFT code's r²SCAN. Only the shift depends on a structure that a learned potential relaxed."]}, "run_times": {"this_property": ["Our DFT code, r²SCAN single point (20 atoms, 40 k-points): 6 s on 4 vCPUs (Intel Xeon).", "Our DFT code, HSE06 single point with band energies (20 atoms, 30 k-points, bands at 2 k-points): 36 s on 16 vCPUs (AMD EPYC).", "Our DFT code, r²SCAN single point with band energies (20 atoms, 96 k-points, bands at 4 k-points): 15 s on 4 vCPUs (Intel Xeon).", "Our DFT code, r²SCAN DFPT Γ-point phonons, permittivity and Born charges with their ground state (20 atoms, 40 k-points, further k-points of its own for the field's response): 32 s on 16 vCPUs (AMD EPYC).", "pydefect, finite-size charge corrections, 6 runs: 2 to 3 s each on 4 vCPUs (AMD EPYC), summing to 14 s.", "Its runs, timed or not, include those on the perfect crystal, and any on an element, but not those behind its hull of competing phases."]}}